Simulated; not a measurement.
{"formula": "C26H24CuF2N4O8", "space_group": "P-1", "property": "effective masses", "method": {"name": "r²SCAN+rVV10 without spin–orbit coupling or phonons, as the bare bands' conductivity masses, averaged over each edge's carriers at 300 K", "program": "The DFT code and BoltzTraP2 26.3.1"}, "notes": ["A carrier's mass is the harmonic mean over directions.", "The distance to the next band is the least at one k-point, among the states within 0.1 eV of the edge.", "A density-of-states mass is that of one band with both spins which would hold as many carriers.", "The moments are held in their order, which a real crystal may have lost at 300 K. Another order, even of nearly the same energy, can halve or double a heavy mass.", "Values are capped at 50 mₑ. A heavier mass is only rough, and the interpolation's noise can make it far too light.", "Coordinates of k are in the reciprocal axes of the conventional cell.", "The remaining notes are on the crystal's structure and ground state.", "r²SCAN binds monovalent Cu in oxides too weakly against divalent Cu and the metal, by about 0.1 eV for each Cu atom in our test against measurement. So it makes Cu₂O unstable against CuO and Cu, though the real one is stable.", "Without a U, the gap in r²SCAN+rVV10 of a compound with moments on an open d shell can be several times too narrow.", "r²SCAN+rVV10 can choose the wrong magnetic order, or give one to a crystal that really has none."], "caution": "Some of these results are doubtful; see the notes after them.", "values": {"electron_mass_mₑ": "over 50", "electron_masses_by_direction_mₑ": {"at 7° from b": "over 50", "at 15° from the normal to the ab plane": "over 50", "at 15° from a": "over 50"}, "electron_density_of_states_mass_mₑ": 12, "effective_density_of_conduction_states_at_300_K_per_cm3": 1e+21, "conduction_bottom_at": "zone-boundary point k = (0.5, 0.5, 0.5)", "distance_to_the_next_conduction_band_of_its_spin_eV": 0.79, "distance_to_the_conduction_bottom_of_the_other_spin_eV": 0.77, "hole_mass_mₑ": "over 50", "hole_masses_by_direction_mₑ": {"at 12° from b": 35, "at 13° from [11−1]": "over 50", "at 24° from a": "over 50"}, "hole_density_of_states_mass_mₑ": 8.1, "effective_density_of_valence_states_at_300_K_per_cm3": 5.8e+20, "valence_top_at": "zone-boundary point k = (0, 0, 0.5)", "distance_to_the_next_valence_band_of_its_spin_eV": 0.58, "distance_to_the_valence_top_of_the_other_spin_eV": 0.32}, "structure": {"cell": {"a": 7.258, "b": 7.647, "c": 12.288, "alpha": 74.01, "beta": 73.79, "gamma": 80.03}, "sites": [["N", "2i", 0.0047, 0.2429, 0.8762], ["N", "2i", 0.0738, 0.0912, 0.3423], ["H", "2i", 0.0826, 0.6103, -0.0021], ["H", "2i", 0.0735, -0.0304, 0.4043], ["H", "2i", 0.0855, 0.3086, 0.1347], ["H", "2i", 0.086, 0.4146, 0.5862], ["H", "2i", 0.093, 0.1214, 0.7372], ["H", "2i", 0.127, 0.0882, 0.2572], ["H", "2i", 0.3126, 0.9398, 0.0612], ["H", "2i", 0.3603, 0.1215, 0.0717], ["H", "2i", 0.353, 0.5794, 0.44], ["H", "2i", 0.4008, 0.7319, 0.2297], ["H", "2i", 0.452, 0.2437, 0.5014], ["H", "2i", 0.4689, 0.4509, 0.918], ["Cu", "1a", 0, 0, 0], ["C", "2i", 0.0005, 0.5789, 0.7125], ["C", "2i", 0.0025, 0.244, 0.3786], ["C", "2i", 0.0442, 0.5992, 0.0907], ["C", "2i", 0.0473, 0.43, 0.1685], ["C", "2i", 0.0516, 0.4151, 0.6777], ["C", "2i", 0.0527, 0.2509, 0.7613], ["C", "2i", 0.3364, 0.8053, 0.8848], ["C", "2i", 0.418, 0.5011, 0.375], ["C", "2i", 0.4279, 0.7029, 0.7926], ["C", "2i", 0.4425, 0.5864, 0.2569], ["C", "2i", 0.4501, 0.783, 0.6743], ["C", "2i", 0.4709, 0.3144, 0.4103], ["C", "2i", 0.484, 0.5158, 0.8261], ["O", "2i", 0.0602, 0.7545, 0.5168], ["O", "2i", 0.1715, 0.8906, 0.8789], ["O", "2i", 0.255, 0.0437, 0.0962], ["O", "2i", 0.4172, 0.7928, 0.9646], ["F", "2i", 0.3983, 0.964, 0.6402]], "relaxed_in": "r²SCAN+rVV10", "starting_structure": "a measured one from the Crystallography Open Database"}, "ground_state": {"method": "r²SCAN+rVV10", "program": "dft", "energy_above_hull_meV_per_atom": 223, "magnetic_order": "ferromagnetic", "kind_of_order_is_decided_in_this_method": false}, "notes_on_the_results": {"notes": ["Electrons, whose edge lies at the zone-boundary point k = (0.5, 0.5, 0.5): 140 mₑ at 7° from b, 680 at 15° from the normal to the ab plane and 1100 at 15° from a, with a harmonic mean of 310. Their density-of-states mass, that of one band with both spins which would hold as many carriers as all their valleys do, is 11.9 mₑ. At the edge's own wavevector, the next band of its spin lies 0.89 eV higher. Among the states within 0.1 eV of the edge, that vertical distance falls to about 0.79 eV. The other spin's edge lies about 0.77 eV higher.", "Holes, whose edge lies at the zone-boundary point k = (0, 0, 0.5): 35.4 mₑ at 12° from b, 78 at 13° from [11−1] and 240 at 24° from a, with a harmonic mean of 66. Their density-of-states mass, that of one band with both spins which would hold as many carriers as all their valleys do, is 8.10 mₑ. At the edge's own wavevector, the next band of its spin lies 0.65 eV lower. Among the states within 0.1 eV of the edge, that vertical distance falls to about 0.58 eV. The other spin's edge lies about 0.32 eV lower.", "The gap of these bands, 1.84 eV, is well under HSE06's, 3.88, but HSE06 can overstate the gaps of such compounds, so either may be the nearer.", "The remaining notes are on the crystal's structure and ground state.", "The magnetic order is undecided, since the lowest states are too close to rank with confidence. The spins lie 7.3 Å or more apart and hardly couple, so they would be paramagnetic at all but the lowest temperatures."], "on_the_method": {"known_error": "We have no test on magnets or on crystals of molecules or on bands as narrow as its electrons' and holes', whose masses depend strongly on the functional, and whose real carriers often hop as small polarons."}}, "run_times": {"this_property": ["r²SCAN+rVV10 single point with band energies, 4 runs (65 atoms, 72 k-points, spin-polarised): from 50 s (bands at 47 k-points) to 3.7 min (bands at 320 k-points) on 16 vCPUs, summing to 8.2 min.", "BoltzTraP2, band interpolation and Boltzmann transport (65 atoms, 3 bands, 53 irreducible k-points): 3 s on 4 vCPUs (AMD EPYC).", "Together these used 2.2 vCPU-hours."]}}